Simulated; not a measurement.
{"formula": "CsCaYI6", "space_group": "P-31c", "property": "orbital make-up of the electronic states", "method": {"name": "r²SCAN+rVV10, with Löwdin's projections of the states", "program": "our DFT code", "known_error": "In our tests on 61 crystals, our DFT code and VASP agreed within 0.05 eV on a centre and 1 point on a share nine times in ten, but another choice of orbitals often changes a share by 10 to 60% of itself, and typically moves a centre by 0.1 eV, or by 0.3 for an early metal's d and 0.7 for a metal's p."}, "notes": ["Our DFT code projects the states on free atoms' orbitals, made orthogonal by Löwdin's method, and our own script averages over energy, so counts and shares are approximate.", "A shell's centre is the mean energy of the middle 80% of its filled states, over all its element's atoms, and its marks are the means around their 10% and 90% points. Its count includes its share of the bonds, so a formally empty shell has one too.", "Energies are from the valence-band top, and states are counted down to −17 eV. A shell may have gaps between its marks, so its centre is a mean and needn't be a level. Weight in a distant band can pull a mark far out, and the centre too.", "The shares of the highest filled and the lowest empty state are means over any states that are degenerate with them. Those within 0.3 eV can differ, since a flatter band nearby can outweigh that state.", "The rest of the states lies in shells that aren't named, such as most elements' outer s, or in no orbital, as between the atoms. Most metals' empty p shells aren't projected on, so their neighbours' counts and shares take in part of that weight.", "The empty d shell of Ca is projected on for the shares, and not for the counts.", "The empty d shell of Cs isn't projected on, so the other atoms' shares take in part of that weight.", "The d shells of Ca and Y are wide enough to take in part of the neighbours' states, so their weight in the filled states can be too high.", "These states are calculated without spin–orbit coupling, which would split Cs 5p and I 5p.", "The remaining notes are on the crystal's structure and ground state.", "The gap of a halide in r²SCAN+rVV10 is typically 25 to 35% too narrow, by our tests.", "With spin–orbit coupling a gap in r²SCAN+rVV10 is usually too narrow, so it needn't be nearer the real one than the gap without."], "caution": "The crystal's structure or ground state is in some doubt; see the notes after the results.", "values": {"filled_shells": {"Cs 5p": {"electrons_per_atom": 6.0, "centre_eV": -6.96, "lower_mark_eV": -7.0, "upper_mark_eV": -6.9}, "Y 4d": {"electrons_per_atom": 1.7, "centre_eV": null, "lower_mark_eV": null, "upper_mark_eV": -0.7}, "I 5p": {"electrons_per_atom": 5.5, "centre_eV": -0.94, "lower_mark_eV": -1.9, "upper_mark_eV": -0.2}}, "shares_within_0.3_eV_of_the_valence_band_top_percent": {"I 5p": 97, "Ca 3d": 1, "Y 4d": 1, "the rest": 1}, "shares_within_0.3_eV_of_the_conduction_band_bottom_percent": {"Y 4d": 80, "I 5p": 10, "Ca 3d": 3, "the rest": 7}, "shares_of_the_highest_filled_state_percent": {"I 5p": 99, "the rest": 1}, "shares_of_the_lowest_empty_state_percent": {"Y 4d": 77, "I 5p": 8, "Ca 3d": 5, "the rest": 9}}, "structure": {"cell": {"a": 7.975, "c": 16.08}, "sites": [["Cs", "2b", 0, 0, 0], ["Ca", "2c", "1/3", "2/3", 0.25], ["Y", "2d", "2/3", "1/3", 0.25], ["I", "12i", 0.0082, 0.3835, 0.6381]], "relaxed_in": "r²SCAN+rVV10", "starting_structure": "a calculated one from the Alexandria database"}, "ground_state": {"method": "r²SCAN+rVV10", "program": "our DFT code", "energy_above_hull_meV_per_atom": 39, "magnetic_order": "none"}, "notes_on_the_results": {"notes": ["Part of Y 4d lies far down, among the s bands, which pull its lower mark down to −9.4 eV, and can pull its centre too, which comes out at −2.02 eV, so neither is given as a value.", "The highest energy at which Cs 5p holds most of the states is −6.90 eV, and the next band begins 4.45 eV above that.", "The remaining notes are on the crystal's structure and ground state.", "The ground state's band edges weren't searched for again with spin–orbit coupling, so its gap with that may be too wide."]}, "run_times": {"this_property": ["Our DFT code, r²SCAN+rVV10 single point with density of states, 2 runs (18 atoms, 48 k-points, 256-point k-mesh for the density of states): 70 to 79 s each on 16 vCPUs (Intel Xeon).", "Of these, the runs added for the analysis of the shells (methods run: r²SCAN+rVV10) used 21 vCPU-minutes.", "Of these, the runs added for the analysis of the band edges (methods run: r²SCAN+rVV10) used 19 vCPU-minutes.", "A calculation may also rest on runs that weren't added for it."]}}